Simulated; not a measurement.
{"material": "amorphous Si₁₅Sb₉Te₇₆", "family": "selector and phase-change alloys", "design": {"base": "Te", "second": "Si", "second_percent": 15, "third": "Sb", "third_percent": 9, "fourth": null, "fourth_percent": 0}, "nominal_atomic_percent": {"Sb": 9.0, "Si": 15.0, "Te": 76.0}, "method": "A learned potential (a NEP) cooled 6 melts of about 100 atoms (starting temperature 1200 K) at 0.7 K/ps, under 0.3 GPa, and another, PET-MAD, annealed them. r²SCAN+rVV10 then relaxed each glass's atoms and volume at 0 K. The melts were cooled under a load, which was chosen to bring six trial glasses near their measured densities. So fast a quench leaves more disorder than a real glass has, and the composition may really crystallise or unmix. VASP then calculated the cells in r²SCAN+rVV10 at one k-point, without spin. A learned potential proposes how the ions follow a strain or a field, and directions in which it slides are pinned. That can leave one cell's modulus a fifth too high. The moduli are Voigt's averages, an upper bound. Neighbours are counted within 0.4 Å of the sum of their covalent radii but not across four-membered rings, and their means are over the atoms. The mean bond length averages each kind of bond's median. The formation energy is from the elements' crystals and molecules, with no correction. The electrons' responses are plain r²SCAN's. The spectrum is of independent electrons on a finer mesh, with the empty bands raised by HSE06's shift. Tauc's line is fitted where α is 100,000 to 400,000 per cm. The index is at 1550 nm, from that spectrum alone. The index leaves out the defects' absorption, below the Tauc gap or under 0.25 eV in r²SCAN. A nearly gapless cell's index can be a fifth from the others'.", "check_against_measurements": {"summary": "Against measurements on chalcogenide films and glasses, this method's mean error, and its root-mean-square error in a change, were: density 3% low and 4% (32 cases, and 1 with no value); Young's modulus 14% low and 20% (32 cases); index 7% high and 11% (18 cases); dielectric constant κ 4% high and 24% (8 cases, and 2 with no value); Tauc gap 22% low and 29% (27 cases). Over amorphous materials of all sorts, they were 1% high and 2% for 50 bond lengths, and 1% high and 13% for 53 coordination numbers. Between like materials the Tauc gap did no better than predicting no change. There were too few cases to judge dielectric constant κ. No formation energy or thermal conductivity was compared.", "properties": {"density": {"bar": "met", "least_change_taken_as_resolved": "10%"}, "Young's modulus": {"bar": "missed, with an error in a change of 20%, against a bar of 13% and 44% for predicting no change", "least_change_taken_as_resolved": "22%"}, "refractive index": {"bar": "missed, with an error in a change of 11%, against a bar of 3.5% and 22% for predicting no change", "least_change_taken_as_resolved": "13%"}, "mean bond length": {"bar": "missed, with an error in a change of 2.7% among films, against a bar of 2% and 22% for predicting no change", "least_change_taken_as_resolved": "4%"}, "mean coordination number": {"bar": "missed, with an error in a change of 13% (15% among films), against a bar of 10% and 69% for predicting no change", "least_change_taken_as_resolved": "17%"}}, "failed": {"Tauc gap, between like materials": "an error in a change of 29%, against a bar of 9% and 24% for predicting no change"}}, "remarks": ["Tauc's line is fitted to the cells' mean r²SCAN spectrum of independent electrons, raised by that much, where α is 100,000 to 400,000 cm⁻¹."], "density_g_per_cm3": {"mean": 5.123, "standard_error": 0.021, "cells": 6}, "youngs_modulus_gpa": {"mean": 17.397, "standard_error": 0.748, "cells": 6}, "refractive_index": {"mean": 3.988, "standard_error": 0.207, "cells": 4}, "static_dielectric_constant": {"mean": 21.035, "standard_error": 1.193, "cells": 2}, "tauc_gap_ev": {"mean": 0.813, "standard_error": 0.046, "cells": 4}, "mean_coordination": {"mean": 2.497, "standard_error": 0.019, "cells": 6}, "mean_bond_length_angstrom": {"mean": 2.701, "standard_error": 0.008, "cells": 6}, "formation_energy_ev_per_atom": {"mean": 0.045, "standard_error": 0.003, "cells": 6}, "neighbours": {"Sb": {"Te": {"number": 3.259, "median_distance_angstrom": 2.888}}, "Si": {"Si": {"number": 0.311, "median_distance_angstrom": 2.348}, "Te": {"number": 3.678, "median_distance_angstrom": 2.534}}, "Te": {"Sb": {"number": 0.387, "median_distance_angstrom": 2.888}, "Si": {"number": 0.727, "median_distance_angstrom": 2.534}, "Te": {"number": 0.993, "median_distance_angstrom": 2.821}}}, "spectrum": {"note": "Near and below the gap it includes the defect states that so fast a quench leaves.", "photon_energy_ev": [0.3, 0.8, 1.3, 1.8, 2.3, 2.8, 3.3, 3.8], "epsilon_2": [0.0, 2.599, 5.271, 10.741, 13.925, 14.488, 12.497, 10.482]}, "notes_on_the_results": {"remarks": ["Cell 2 gave no response to a field. Its gap in r²SCAN is under 0.25 eV, which is too narrow for a finite field.", "Cell 4 gave no response to a field. Its gap in r²SCAN is under 0.25 eV, which is too narrow for a finite field.", "HSE06's highest filled and lowest empty levels at Γ, which may be a defect's, lie 1.18, 0.31, 1.21, 0.34 eV apart in the cells. It puts the six levels on each side of the gap 0.34 eV further apart, on average, than r²SCAN does.", "The cells' own indices are 3.796, 4.508, 3.564, 4.023, and those cells' mean density is 5.121 g/cm³."]}, "run_times": ["melt and quench on a learned NEP in LAMMPS, and an anneal on PET-MAD-S 1.6, 6 runs (97 to 102 atoms): 750 to 1,204 s each on 4 vCPUs (AMD EPYC, Intel Xeon).", "r²SCAN+rVV10 relaxation in VASP, 6 runs (97 to 102 atoms): 770 to 3,952 s each on 16 vCPUs (AMD EPYC, Intel Xeon).", "r²SCAN response to a field in VASP, 2 runs (97 to 98 atoms): 4,866 to 8,885 s each on 16 vCPUs (AMD EPYC).", "r²SCAN+rVV10 force constants in VASP, 2 runs (97 to 98 atoms): 674 to 853 s each on 16 vCPUs (AMD EPYC).", "r²SCAN+rVV10 elastic constants in VASP, 6 runs (97 to 102 atoms): 988 to 1,334 s each on 16 vCPUs (AMD EPYC, Intel Xeon).", "HSE06 levels in VASP, 4 runs (97 to 102 atoms): 152 to 244 s each on 16 vCPUs (AMD EPYC, Intel Xeon).", "r²SCAN optical spectrum in VASP, 4 runs (97 to 102 atoms): 471 to 1,126 s each on 16 vCPUs (AMD EPYC, Intel Xeon).", "r²SCAN response to a field in VASP, with no result, 2 runs: 110 to 133 s each on 16 vCPUs (AMD EPYC)."]}